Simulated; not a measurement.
{"series": "Knocking atoms off bare Si(100), with buckled dimers (p(2×2)), then modified (added H: 10 in the cell, or 8.5 per nm²), along the normal", "what_changes": "the kicked atoms", "about": "These values are gathered from the members' own records, and the series may have further members that aren't given here. A pair of members is compared in the methods that have both. The methods disagree on it if two put it in opposite orders, each by more than any stated margin, and it's otherwise too close to tell if one is within that margin. Signs are counted likewise. A percentage is null where the mean size is within the margin. Agreement between methods doesn't show that they're right.", "quantities": [{"quantity": "the least kick that takes it off, in eV", "methods_and_checks": ["Molecular dynamics in r²SCAN in VASP, on few k-points, with each threshold found to within 3%. Where surfaces are compared, each has one site, chosen for its few bonds to the host, and beside a foreign atom if any is. It needn't be the easiest site. A group's atoms all get the same velocity, and the threshold for a recoil of just one of them could be quite different. A sample was searched again in other functionals. Three thresholds in r²SCAN were checked against electron-beam damage. A threshold's largest part is the energy to free an atom, which was checked by 24 elements' cohesive energies, without zero-point or spin–orbit terms. In r²SCAN those are a mean of 0.36 eV (6%) off, and the differences between elements 0.51 eV (25%), of which 94% have the right sign. The three thresholds meet the marks that were set beforehand, but those differences miss theirs, of 20%, so a comparison between elemental solids is rough."], "members": [{"member": "H from atom 76, with 1 bond to Si", "r²SCAN": 3.61}, {"member": "SiH₂ from atom 64, with 2 bonds to Si", "r²SCAN": 6.14}]}, {"quantity": "the frozen removal energy, in eV", "methods_and_checks": ["In VASP, on few k-points. The energy to take the kicked atoms far away with every atom frozen, theirs and the slab's, as single points on the r²SCAN structure. The slab and the free atoms are each neutral, and each the lowest that a few starting spins led to. The other methods start from r²SCAN's electronic states, and only rVV10 has long-range dispersion. Nothing relaxes, so it's more than a desorption energy. It can't be measured."], "members": [{"member": "H from atom 76, with 1 bond to Si", "r²SCAN": 3.5, "r²SCAN+rVV10": 3.52, "PBEsol": 3.51, "RPBE": 3.35, "HSE06": 3.49}, {"member": "SiH₂ from atom 64, with 2 bonds to Si", "r²SCAN": 5.08, "r²SCAN+rVV10": 5.27, "PBEsol": 5.06, "RPBE": 4.37, "HSE06": 5.05}], "agreement": {"margin": 0.1, "all methods": {"on_each_member's_sign": {"agree": 2, "disagree": 0}, "on_each_pair's_order": {"agree": 1, "disagree": 0}}, "r²SCAN+rVV10 against r²SCAN": {"on_each_member's_sign": {"agree": 2, "disagree": 0}, "on_each_pair's_order": {"agree": 1, "disagree": 0}, "mean_difference": 0.105, "mean_absolute_difference_as_percent_of_the_mean_size": 2.4, "mean_absolute_difference_in_changes_between_members_as_percent_of_their_mean_size": 10.8}, "PBEsol against r²SCAN": {"on_each_member's_sign": {"agree": 2, "disagree": 0}, "on_each_pair's_order": {"agree": 1, "disagree": 0}, "mean_difference": -0.005, "mean_absolute_difference_as_percent_of_the_mean_size": 0.3, "mean_absolute_difference_in_changes_between_members_as_percent_of_their_mean_size": 1.9}, "RPBE against r²SCAN": {"on_each_member's_sign": {"agree": 2, "disagree": 0}, "on_each_pair's_order": {"agree": 1, "disagree": 0}, "mean_difference": -0.43, "mean_absolute_difference_as_percent_of_the_mean_size": 10.0, "mean_absolute_difference_in_changes_between_members_as_percent_of_their_mean_size": 35.4}, "HSE06 against r²SCAN": {"on_each_member's_sign": {"agree": 2, "disagree": 0}, "on_each_pair's_order": {"agree": 1, "disagree": 0}, "mean_difference": -0.02, "mean_absolute_difference_as_percent_of_the_mean_size": 0.5, "mean_absolute_difference_in_changes_between_members_as_percent_of_their_mean_size": 1.3}}}]}